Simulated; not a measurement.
{"formula": "Ca3LaMg4", "space_group": "P4/mmm", "property": "electric field gradients and quadrupole couplings", "method": {"name": "r²SCAN", "program": "dft", "known_error": "In our tests on 74 crystals, none a known magnet or with a U, 83 quadrupole couplings lay typically 10% from the measured ones, but small ones can be far off, and in four salts with nearly degenerate d orbitals Fe's Mössbauer splittings were mostly 1.6 to 3 times too large."}, "notes": ["The gradients are those of the magnetic state, whose order, uneven filling of the orbitals or slight distortion can give a site a gradient or an asymmetry that the structure's symmetry forbids."], "caution": "Some of these results are doubtful; see the notes after them.", "structure": {"cell": {"a": 3.978, "c": 15.931}, "sites": [["Ca", "1a", 0, 0, 0], ["Ca", "2g", 0, 0, 0.2483], ["La", "1b", 0, 0, 0.5], ["Mg", "2h", 0.5, 0.5, 0.1231], ["Mg", "2h", 0.5, 0.5, 0.372]], "relaxed_in": "r²SCAN", "starting_structure": "a calculated one from the Alexandria database"}, "values": {"sites": null}, "ground_state": {"method": "r²SCAN", "program": "dft", "energy_above_hull_meV_per_atom": 21, "magnetic_order": "ferromagnetic", "kind_of_order_is_decided_in_this_method": false}, "notes_on_the_results": {"notes": ["The gradients are for atoms at rest. Vzz is the tensor's principal value of largest size, in 10²¹ V/m², and η its asymmetry. C_Q is the size of eQVzz/h, for ¹³⁹La, which has spin 7/2 and Q = +206 mb (Stone, IAEA, INDC(NDS)-0833, 2021). A site's number counts its element's sites in the structure's order. None is given as a value, since a gradient at La didn't settle.", "The gradient at La didn't settle, since its Vzz of about +0.03 changes by 0.06 on a coarser mesh of k-points.", "Vzz at other sites: Ca1 +0.31, Ca2 −0.33, Mg1 −0.07, Mg2 +0.07.", "At another element's site that isn't called unsure, a coarser mesh of k-points may change the gradient by up to a quarter, or by 0.04 × 10²¹ V/m² where it is small.", "The remaining notes are on the crystal's structure and ground state.", "The magnetic order is undecided, since the lowest states are too close to rank with confidence. DFT often gives a metal weak moments that the real one lacks, so this one's may not be real."]}, "run_times": {"this_property": ["r²SCAN single point with electric field gradients, 2 runs (8 atoms, spin-polarised): 33 s (768 k-points) and 48 s (1,734 k-points) on 16 vCPUs (AMD EPYC)."]}}